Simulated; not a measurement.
{"formula": "TaMoN", "space_group": "P4/nmm", "property": "phonon spectrum", "method": {"name": "harmonic phonons by finite displacements in r²SCAN", "program": "The DFT code for the forces and phonopy 4.13 for the interpolation, with our own scripts for the force constants and sums", "known_error": "In our tests on crystals that r²SCAN makes metals without moments, the entropy at 298 K was typically 2% from the measured one and at worst 13% too low (13 crystals), the highest optical frequency at Γ, without any longitudinal shift, typically 4% and at worst 14% (14), and the zone's boundary wasn't tested."}, "notes": ["The force constants are from frozen waves at 12 distinct wavevectors, on a superlattice that is at least 12 Å across.", "The electrons are smeared by 0.15 eV, which weakens any anomaly that comes from the Fermi surface.", "The sums over the modes are given whether or not the crystal survives to each temperature, and leave out anharmonicity, thermal expansion and the electrons' part.", "The k-points can move a metal's low modes far: in our tests a denser mesh raised one by half in one metal, and made a large imaginary one real in another.", "An instability that the Fermi surface causes between the calculated wavevectors could be missed, as could a weak one to a uniform strain.", "The Debye temperature is that of a Debye spectrum with the same mean frequency, and can lie far from the usual one, which rests on the sound waves.", "The dispersion's lines are in the reciprocal axes of the conventional cell, and run from Γ up to the wave that doubles the primitive cell. A point with * is interpolated, which is least sure for the lowest branches, and can make a real mode imaginary.", "The values leave out spin–orbit coupling."], "values": {"has_imaginary_modes": false, "highest_frequency_cm-1": 604, "optical_frequencies_at_gamma_cm-1": [114, 114, 133, 133, 166, 218, 234, 234, 304, 442, 442, 509, 509, 558, 601], "frequencies_at_zone_boundary_cm-1": {"Z": [66, 66, 76, 76, 116, 127, 138, 138, 226, 242, 242, 267, 446, 446, 506, 506, 591, 599], "R": [125, 125, 134, 134, 174, 174, 202, 202, 211, 211, 293, 293, 528, 528, 542, 542, 598, 598], "X": [126, 126, 131, 131, 183, 183, 202, 202, 205, 205, 290, 290, 530, 530, 543, 543, 593, 593], "A": [137, 137, 146, 146, 170, 170, 231, 231, 234, 234, 285, 285, 500, 500, 540, 540, 590, 590], "M": [137, 137, 149, 149, 166, 166, 232, 232, 235, 235, 283, 283, 498, 498, 543, 543, 587, 587]}, "dispersion_cm-1": {"(ζ, 0, 0)": {"ζ = 0": [0, 0, 0, 114, 114, 133, 133, 166, 218, 234, 234, 304, 442, 442, 509, 509, 558, 601], "ζ = 1/8*": [46, 57, 97, 118, 135, 138, 140, 179, 215, 236, 249, 298, 461, 470, 510, 519, 568, 596], "ζ = 1/4": [90, 100, 124, 138, 150, 157, 160, 214, 216, 234, 274, 281, 499, 513, 517, 538, 586, 587], "ζ = 3/8*": [122, 123, 126, 135, 164, 173, 181, 209, 224, 227, 277, 290, 520, 528, 537, 547, 587, 595], "ζ = 1/2": [126, 126, 131, 131, 183, 183, 202, 202, 205, 205, 290, 290, 530, 530, 543, 543, 593, 593]}, "(ζ, ζ, 0)": {"ζ = 0": [0, 0, 0, 114, 114, 133, 133, 166, 218, 234, 234, 304, 442, 442, 509, 509, 558, 601], "ζ = 1/8*": [65, 93, 118, 137, 137, 137, 157, 186, 213, 247, 249, 291, 450, 510, 512, 523, 576, 593], "ζ = 1/4": [115, 123, 138, 151, 156, 173, 192, 209, 225, 256, 265, 268, 456, 512, 546, 549, 588, 598], "ζ = 3/8*": [124, 133, 140, 157, 157, 163, 218, 221, 231, 248, 280, 280, 478, 526, 534, 540, 580, 598], "ζ = 1/2": [137, 137, 149, 149, 166, 166, 232, 232, 235, 235, 283, 283, 498, 498, 543, 543, 587, 587]}, "(0, 0, ζ)": {"ζ = 0": [0, 0, 0, 114, 114, 133, 133, 166, 218, 234, 234, 304, 442, 442, 509, 509, 558, 601], "ζ = 1/8*": [19, 19, 33, 109, 109, 134, 134, 164, 218, 236, 236, 299, 443, 443, 508, 508, 562, 602], "ζ = 1/4*": [37, 37, 65, 99, 99, 136, 136, 156, 220, 238, 238, 288, 444, 444, 507, 507, 572, 602], "ζ = 3/8*": [54, 54, 87, 87, 95, 137, 137, 142, 224, 241, 241, 274, 445, 445, 507, 507, 584, 601], "ζ = 1/2": [66, 66, 76, 76, 116, 127, 138, 138, 226, 242, 242, 267, 446, 446, 506, 506, 591, 599]}}, "density_of_states": {"bin_width_cm-1": 40, "percent_of_modes": [0, 1, 6, 19, 11, 15, 7, 6, 0, 0, 0, 3, 8, 12, 10, 1]}, "mean_frequency_cm-1": 305, "mean_frequency_by_element_cm-1": {"Ta": 149, "Mo": 232, "N": 532}, "debye_temperature_of_the_mean_frequency_K": 584, "widest_gap_cm-1": 138, "branch_groups": [{"branches": 12, "range_cm-1": [0, 304], "kinetic_energy_percent": {"Ta": 49, "Mo": 49}}, {"branches": 4, "range_cm-1": [442, 551], "kinetic_energy_percent": {"N": 97}}, {"branches": 2, "range_cm-1": [558, 604], "kinetic_energy_percent": {"N": 97}}], "zero_point_energy_meV_per_atom": 56.7, "vibrational_free_energy_meV_per_atom": {"50 K": 57, "100 K": 55, "200 K": 44, "298 K": 25, "600 K": -71, "1000 K": -256}, "vibrational_entropy_J_per_K_mol_atoms": {"50 K": 1.1, "100 K": 5.6, "200 K": 14.9, "298 K": 22.3, "600 K": 37.9, "1000 K": 50.1}, "isochoric_heat_capacity_J_per_K_mol_atoms": {"50 K": 3.3, "100 K": 9.8, "200 K": 16.9, "298 K": 20.3, "600 K": 23.6, "1000 K": 24.4}, "isochoric_specific_heat_at_298_K_J_per_g_K": 0.209, "mean_on_site_force_constant_N_per_m": {"Ta": 268, "Mo": 328, "N": 238}, "rms_displacement_along_one_axis_at_298_K_Å": {"Ta": 0.048, "Mo": 0.045, "N": 0.058}, "rms_displacement_along_one_axis_at_0_K_Å": {"Ta": 0.026, "Mo": 0.029, "N": 0.049}, "rms_displacement_by_axis_at_298_K_Å": {"Ta": {"c": 0.05, "perpendicular to c": 0.048}, "Mo": {"c": 0.046, "perpendicular to c": 0.045}, "N": {"c": 0.058, "perpendicular to c": 0.058}}}, "structure": {"origin_choice": 2, "cell": {"a": 3.077, "c": 7.813}, "sites": [["Ta", "2c", 0.25, 0.25, 0.1663], ["Mo", "2c", 0.25, 0.25, 0.597], ["N", "2c", 0.25, 0.25, 0.8768]], "relaxed_in": "r²SCAN", "starting_structure": "a measured one from the Crystallography Open Database"}, "ground_state": {"method": "r²SCAN", "program": "dft", "energy_above_hull_meV_per_atom": 19, "magnetic_order": "none"}, "notes_on_the_results": {"notes": ["The zone's boundary is listed only where a wave doubles the cell. The softest mode there has 89% of its kinetic energy on Ta, and moves the atoms mostly perpendicular to c."]}, "run_times": {"this_property": ["r²SCAN single point (6 atoms, 1,152 k-points): 8 s on 4 vCPUs (Intel Xeon Platinum 8488C).", "r²SCAN single point, 39 runs: from 12 s (6 atoms, 1,152 k-points) to 73 s (24 atoms, 288 k-points) on 16 vCPUs (AMD EPYC), summing to 28 min.", "phonopy, phonon spectrum and thermal properties from given force constants (6 atoms): 2 s on 4 vCPUs (AMD EPYC).", "phonopy, phonon density of states from given force constants (6 atoms): 1 s on 4 vCPUs (AMD EPYC).", "phonopy, phonon dispersion from given force constants (6 atoms): 1 s on 4 vCPUs (AMD EPYC).", "Together these used 7.5 vCPU-hours."]}}